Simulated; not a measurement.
{"material": "amorphous SiO₂/largely crystalline HfO₂ with an oxide layer of 50% La and 50% Y", "family": "dipole layers between amorphous silica and largely crystalline hafnia", "design": {"dopant": "Y", "codopant": "La", "share": 50}, "added_cations_1e14_per_cm2": {"La": 3.63, "Y": 3.63}, "method": "Learned potentials made this structure. NEP89 quenched the two films, and PET-MAD relaxed them, and then, with every mass set to 25 u, melted the middle of the stack at 5000 K, held it at 3200 K for 4.5 ps, cooled it to 1400 K in 9 ps and then to 100 K, and relaxed it. r²SCAN at 500 eV (PAW, Γ point, dipole correction) then relaxed it for up to 12 steps, towards 0.12 eV/Å. Atoms tagged 0 stayed where the potentials put them, and those tagged 2 moved as one body. The undoped stacks' and crystalline oxides' values were calculated beforehand in the DFT code, with the same PAW files. A threshold shift is the vacuum step of a blank, which is the same stack with a layer of HfO₂, less this stack's.", "check_against_measurements": "This method missed its check: for six elements, differences between mean shifts were 0.32 V off, where 0.25 was allowed and predicting no change gives 0.44. That supports a large change's direction, and not its size. The other quantities are unchecked. Measured with Y alone, in other stacks: −0.14 V for 0.1 nm of its oxide, and −0.22 V for 0.7 nm (Zheng et al., IEEE Transactions on Electron Devices, 2022).", "limits": "There is no silicon channel, gate metal or fixed charge, and the layer was put at the interface by hand. The potentials have no explicit long-range electrostatics. PET-MAD's energies favour large dipoles more than r²SCAN's do, so it probably exaggerates differences between layers. The slab's free faces can set its gap. The melt's height is fixed by an assumed volume for each oxide, which the added thickness mostly repeats.", "note": "This is one small glass. Its step scatters from glass to glass by 0.6 to 1.2 V, depending on the layer, so only the mean of many is a prediction. A state's shares are as the DFT code divides it among the atoms, and another division would give other shares.", "zero_of_the_shifts": "The blank only adds HfO₂ to HfO₂, which should shift nothing, yet its vacuum step lies 0.26 ± 0.05 V from that of the stack with no layer, for an unknown cause. So the zero of these shifts is unsure by about that much, and those from the blank were mostly more negative than the measured ones.", "threshold_shift_of_all_cells_V": {"mean": -0.47, "standard_error": 0.073, "cells": 127, "mean_from_the_stack_with_no_layer": -0.209}, "r2SCAN": {"vacuum_step_hafnia_less_silica_eV": 0.741, "slab_gap_eV": 2.976, "highest_filled_state_shares": {"O": 0.95, "Si": 0.0, "Hf": 0.05, "La": 0.0, "Y": 0.0}, "lowest_empty_state_shares": {"O": 0.1, "Si": 0.0, "Hf": 0.01, "La": 0.89, "Y": 0.0}, "threshold_shift_V": -2.664, "largest_force_left_eV_per_angstrom": 0.087, "dopants": {"La": {"effective_coordination_number": 4.65, "oxygen_bond_angstrom": 2.375, "share_of_its_oxygens_on_Si": 0.82, "share_of_its_oxygens_on_Hf": 0.29}, "Y": {"effective_coordination_number": 4.75, "oxygen_bond_angstrom": 2.226, "share_of_its_oxygens_on_Si": 0.41, "share_of_its_oxygens_on_Hf": 0.71}}, "Si_O_Si_bridges": 39, "oxygens_on_one_Si": 18, "O_O_bonds": 0}, "structure_from_the_learned_potentials": {"cell_angstrom": [10.5, 10.5, 29.0], "elements": "O O O O O Si O Si O O O O Si O Si O Si O Si O O O O Si O Si Si Si O Si O O O Si O Si Si O Si Si O O Si O O Si O Si O O O O O O O Si Si O O O O Si O O O O O O Si O O Si O O O O Hf O Hf Hf Hf Hf O O O O O O O Hf O O O O O O Hf O Hf Hf O O O O O O Hf O O O O Hf O Hf O O O Hf O Hf O O O O Hf O O O O O Hf Hf Hf O O Hf Hf O O Hf O Hf Hf Hf O O O O O La La O Y Y O Y O O O O O La La Y", "tags": "11101000101010011001111111101001000111111101001000110011101000000100001011211122222121222121112122121111212211212121222222112212221211111211211211111111111111111111", "positions_angstrom": [[4.432, 1.774, 10.207], [2.556, 7.879, 9.913], [6.719, 5.538, 11.609], [7.817, 4.798, 7.86], [0.462, 3.999, 12.041], [1.522, 1.25, 6.109], [5.402, 3.393, 7.603], [4.64, 0.647, 6.24], [3.215, 0.06, 15.258], [2.52, 8.545, 5.289], [4.043, 4.552, 9.672], [1.077, 5.396, 6.59], [4.481, 0.43, 9.333], [9.558, 6.74, 7.821], [8.636, 4.002, 6.704], [9.506, 0.965, 9.152], [2.888, 5.055, 17.235], [3.071, 0.876, 5.995], [10.462, 2.067, 8.463], [8.979, 3.203, 14.74], [1.74, 9.774, 11.854], [7.809, 0.087, 10.818], [7.241, 1.203, 15.192], [10.31, 7.378, 12.973], [8.722, 2.678, 10.975], [0.483, 10.259, 12.795], [7.502, 2.828, 15.166], [1.106, 8.886, 6.006], [6.95, 3.671, 16.483], [4.436, 5.568, 5.608], [0.708, 10.421, 5.546], [0.554, 2.924, 9.73], [4.964, 9.688, 5.607], [10.241, 6.297, 6.402], [1.336, 2.779, 5.504], [6.454, 9.818, 11.332], [2.196, 8.247, 11.532], [5.944, 0.283, 12.484], [1.622, 0.095, 15.582], [9.062, 1.058, 10.71], [3.511, 7.877, 12.338], [9.47, 4.984, 9.906], [2.011, 4.146, 6.136], [10.199, 0.771, 11.797], [1.316, 8.785, 7.633], [4.153, 4.334, 8.088], [0.948, 7.255, 11.805], [5.995, 3.208, 6.079], [0.04, 7.7, 5.624], [4.352, 5.691, 7.229], [7.815, 6.892, 9.715], [10.053, 8.992, 13.159], [7.597, 3.036, 5.973], [9.241, 5.176, 5.734], [3.007, 10.25, 9.137], [10.035, 3.753, 10.785], [7.648, 6.832, 11.364], [9.753, 3.099, 7.445], [6.75, 8.216, 11.641], [5.626, 4.54, 5.214], [3.855, 8.33, 7.528], [4.02, 8.399, 5.898], [4.667, 7.1, 5.162], [5.421, 1.825, 5.475], [1.115, 1.322, 7.654], [5.417, 9.782, 10.064], [2.792, 3.655, 7.489], [5.012, 0.698, 7.825], [2.661, 8.774, 8.55], [3.067, 4.83, 5.094], [4.076, 4.825, 12.49], [8.626, 5.834, 8.79], [5.648, 0.445, 20.321], [6.563, 2.892, 19.254], [2.147, 2.001, 23.905], [6.128, 0.903, 17.57], [0.293, 4.889, 19.36], [1.302, 4.85, 17.472], [7.396, 8.399, 23.478], [2.145, 5.812, 22.382], [0.396, 8.4, 23.48], [0.396, 3.148, 23.48], [7.397, 6.926, 22.09], [2.249, 5.49, 20.237], [0.396, 9.65, 21.895], [1.04, 1.132, 16.68], [0.397, 1.677, 22.09], [5.647, 7.254, 23.904], [0.397, 4.4, 21.897], [4.607, 4.344, 14.441], [9.144, 9.693, 23.851], [2.977, 4.852, 15.609], [5.194, 8.287, 19.958], [7.323, 6.31, 18.459], [9.145, 2.001, 23.904], [9.189, 0.897, 20.185], [3.897, 8.398, 23.481], [7.395, 1.676, 22.09], [7.35, 10.049, 16.554], [5.645, 5.812, 22.382], [8.716, 0.936, 17.604], [2.294, 0.757, 20.315], [4.564, 2.686, 15.705], [8.335, 8.3, 16.225], [2.146, 7.252, 23.906], [5.73, 9.409, 15.552], [5.645, 0.563, 22.379], [9.146, 7.252, 23.905], [7.288, 9.406, 18.578], [5.658, 5.766, 20.288], [3.894, 4.398, 21.899], [7.209, 7.855, 19.837], [7.396, 9.649, 21.894], [3.833, 6.797, 19.693], [3.894, 9.648, 21.896], [3.768, 4.066, 18.238], [2.144, 9.694, 23.854], [2.145, 0.563, 22.38], [0.396, 6.926, 22.091], [9.146, 0.564, 22.379], [5.646, 2.003, 23.904], [5.645, 4.444, 23.856], [0.305, 6.898, 18.725], [1.162, 2.893, 19.306], [7.396, 3.148, 23.48], [3.896, 1.676, 22.091], [9.2, 3.75, 18.809], [3.896, 6.925, 22.094], [7.394, 4.399, 21.897], [2.143, 4.443, 23.857], [7.567, 4.606, 19.654], [9.146, 5.813, 22.381], [7.357, 0.918, 19.328], [0.322, 9.714, 18.524], [9.131, 5.664, 20.378], [3.91, 10.027, 19.657], [2.984, 2.746, 19.948], [9.145, 4.442, 23.853], [2.533, 8.303, 20.056], [0.425, 8.456, 19.998], [5.646, 9.694, 23.853], [10.471, 1.163, 18.482], [5.298, 2.664, 17.553], [3.896, 3.148, 23.481], [4.118, 2.364, 12.976], [1.424, 8.989, 15.87], [3.931, 1.615, 18.715], [9.418, 5.671, 16.304], [8.943, 6.798, 12.297], [2.704, 3.102, 11.42], [6.094, 2.868, 11.712], [3.474, 6.551, 17.642], [5.045, 0.859, 14.464], [3.796, 8.485, 16.071], [3.844, 9.367, 17.865], [10.349, 7.655, 16.664], [9.021, 8.296, 20.393], [0.933, 0.544, 14.113], [5.53, 5.919, 15.098], [0.244, 6.682, 14.327], [6.469, 3.313, 13.914], [0.286, 4.391, 15.173], [4.653, 6.478, 11.01], [7.369, 6.131, 16.285]]}, "structure_after_r2SCAN": {"cell_angstrom": [10.5, 10.5, 29.0], "elements": "O O O O O Si O Si O O O O Si O Si O Si O Si O O O O Si O Si Si Si O Si O O O Si O Si Si O Si Si O O Si O O Si O Si O O O O O O O Si Si O O O O Si O O O O O O Si O O Si O O O O Hf O Hf Hf Hf Hf O O O O O O O Hf O O O O O O Hf O Hf Hf O O O O O O Hf O O O O Hf O Hf O O O Hf O Hf O O O O Hf O O O O O Hf Hf Hf O O Hf Hf O O Hf O Hf Hf Hf O O O O O La La O Y Y O Y O O O O O La La Y", "tags": "11101000101010011001111111101001000111111101001000110011101000000100001011211122222121222121112122121111212211212121222222112212221211111211211211111111111111111111", "positions_angstrom": [[4.371, 1.762, 10.141], [2.534, 7.904, 9.917], [6.532, 5.52, 11.514], [7.817, 4.798, 7.86], [0.233, 3.877, 12.091], [1.522, 1.25, 6.109], [5.402, 3.393, 7.603], [4.64, 0.647, 6.24], [2.815, -0.151, 14.994], [2.52, 8.545, 5.289], [4.019, 4.563, 9.662], [1.077, 5.396, 6.59], [4.397, 0.414, 9.293], [9.558, 6.74, 7.821], [8.636, 4.002, 6.704], [9.452, 0.944, 9.032], [2.338, 4.768, 16.951], [3.071, 0.876, 5.995], [10.462, 2.067, 8.463], [8.603, 2.878, 14.637], [1.454, 9.785, 11.723], [7.557, 0.128, 10.542], [6.757, 1.07, 14.994], [10.146, 7.286, 12.836], [8.556, 2.663, 10.788], [0.17, 10.194, 12.674], [7.091, 2.678, 15.072], [1.106, 8.886, 6.006], [6.453, 3.52, 16.342], [4.436, 5.568, 5.608], [0.708, 10.421, 5.546], [0.475, 2.898, 9.756], [4.964, 9.688, 5.607], [10.241, 6.297, 6.402], [1.336, 2.779, 5.504], [6.315, 9.778, 11.217], [2.003, 8.277, 11.493], [5.825, 0.254, 12.361], [1.25, -0.112, 15.411], [8.862, 1.03, 10.532], [3.255, 7.978, 12.424], [9.462, 4.984, 9.896], [2.011, 4.146, 6.136], [9.875, 0.707, 11.699], [1.316, 8.785, 7.633], [4.153, 4.334, 8.088], [0.779, 7.233, 11.646], [5.995, 3.208, 6.079], [0.04, 7.7, 5.624], [4.352, 5.691, 7.229], [7.751, 6.871, 9.658], [9.786, 8.883, 12.978], [7.597, 3.036, 5.973], [9.241, 5.176, 5.734], [2.915, 10.288, 9.063], [9.892, 3.706, 10.773], [7.496, 6.786, 11.282], [9.753, 3.099, 7.445], [6.66, 8.203, 11.565], [5.626, 4.54, 5.214], [3.855, 8.33, 7.528], [4.02, 8.399, 5.898], [4.667, 7.1, 5.162], [5.421, 1.825, 5.475], [1.115, 1.322, 7.654], [5.225, 9.685, 10.006], [2.792, 3.655, 7.489], [5.012, 0.698, 7.825], [2.661, 8.774, 8.55], [3.067, 4.83, 5.094], [3.604, 4.813, 12.431], [8.626, 5.834, 8.79], [5.095, 0.063, 19.984], [6.04, 2.573, 19.008], [1.563, 1.601, 23.558], [5.601, 0.632, 17.29], [-0.286, 4.546, 19.022], [0.75, 4.546, 17.134], [6.813, 7.999, 23.131], [1.561, 5.412, 22.036], [-0.188, 8.0, 23.134], [-0.187, 2.748, 23.133], [6.813, 6.526, 21.743], [1.688, 5.086, 19.897], [-0.188, 9.25, 21.549], [0.686, 0.846, 16.57], [-0.187, 1.277, 21.744], [5.063, 6.854, 23.557], [-0.187, 4.0, 21.551], [4.212, 4.167, 14.308], [8.56, 9.293, 23.505], [2.493, 4.54, 15.337], [4.602, 7.954, 19.577], [6.799, 6.097, 18.154], [8.561, 1.601, 23.557], [8.647, 0.516, 19.889], [3.313, 7.999, 23.135], [6.811, 1.276, 21.743], [6.922, 9.839, 16.287], [5.062, 5.412, 22.035], [8.232, 0.684, 17.34], [1.654, 0.408, 19.949], [4.16, 2.458, 15.469], [7.94, 8.139, 15.911], [1.562, 6.852, 23.56], [5.317, 9.167, 15.244], [5.061, 0.163, 22.033], [8.562, 6.852, 23.559], [6.775, 9.125, 18.261], [5.078, 5.4, 19.931], [3.31, 3.998, 21.552], [6.648, 7.609, 19.543], [6.812, 9.25, 21.548], [3.273, 6.446, 19.387], [3.31, 9.249, 21.55], [3.203, 3.784, 17.957], [1.56, 9.294, 23.508], [1.561, 0.164, 22.034], [-0.188, 6.527, 21.744], [8.562, 0.164, 22.032], [5.062, 1.603, 23.558], [5.061, 4.044, 23.51], [-0.261, 6.548, 18.411], [0.583, 2.573, 18.999], [6.812, 2.748, 23.134], [3.312, 1.276, 21.745], [8.632, 3.473, 18.397], [3.312, 6.525, 21.747], [6.81, 3.999, 21.55], [1.559, 4.043, 23.51], [7.017, 4.328, 19.266], [8.562, 5.413, 22.035], [6.805, 0.622, 19.065], [-0.276, 9.311, 18.162], [8.567, 5.304, 20.042], [3.325, 9.694, 19.306], [2.388, 2.471, 19.696], [8.562, 4.042, 23.507], [1.965, 7.958, 19.699], [-0.142, 8.093, 19.674], [5.063, 9.294, 23.507], [9.984, 0.808, 18.259], [4.767, 2.381, 17.363], [3.312, 2.748, 23.135], [3.931, 2.311, 12.81], [1.014, 8.783, 15.559], [3.415, 1.358, 18.52], [8.906, 5.545, 15.842], [8.79, 6.645, 12.197], [2.567, 3.077, 11.295], [6.026, 2.746, 11.659], [2.899, 6.267, 17.328], [4.645, 0.632, 14.278], [3.374, 8.187, 15.705], [3.286, 9.107, 17.496], [9.948, 7.46, 16.39], [8.468, 7.932, 20.116], [0.538, 0.484, 14.0], [4.975, 5.865, 14.898], [0.119, 6.57, 14.153], [6.178, 3.353, 13.791], [-0.148, 4.204, 14.844], [4.433, 6.462, 11.2], [6.898, 6.077, 15.998]]}, "run_times": ["melt and quench of 2 cells with the learned potential PET-MAD, 64 runs (164 atoms): 2,555 to 6,030 s each on 4 vCPUs (AMD EPYC, Intel Xeon).", "r²SCAN relaxation, 128 runs (164 atoms): 91 to 1,056 s each on 16 vCPUs (AMD EPYC, Intel Xeon).", "HSE06 single point, 4 runs (164 atoms): 394 to 1,043 s each on 16 vCPUs (AMD EPYC, Intel Xeon)."]}